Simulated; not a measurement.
{"formula": "CuBeCr4S8", "space_group": "F-43m", "property": "electric field gradients and quadrupole couplings", "method": {"name": "r²SCAN", "program": "dft", "known_error": "In our tests on 74 crystals, none a known magnet or with a U, 83 quadrupole couplings lay typically 10% from the measured ones, but small ones can be far off, and in four salts with nearly degenerate d orbitals Fe's Mössbauer splittings were mostly 1.6 to 3 times too large."}, "notes": ["The gradients are for atoms at rest. Vzz is the tensor's principal value of largest size. A coupling is the size of eQVzz/h, for the isotope's tabulated quadrupole moment Q (Stone, IAEA, INDC(NDS)-0833, 2021). A site's number counts its element's sites in the structure's order.", "The gradients are those of the magnetic state, whose order, uneven filling of the orbitals or slight distortion can give a site a gradient or an asymmetry that the structure's symmetry forbids. Where it makes a site's atoms differ, the largest is given. An NQR line leaves out the hyperfine field of that order, which would split it.", "The remaining notes are on the crystal's structure and ground state.", "Without a U, r²SCAN can turn an insulating sulfide or selenide with moments into a metal, as r²SCAN did GaV₄S₈ in our tests, though most such metals had no gap in HSE06 either.", "r²SCAN can give a metal moments that are too large, or that the real one lacks, and can choose the wrong order."], "caution": "Some of these results are doubtful; see the notes after them.", "values": {"sites": {"Cu": {"Vzz_1e21_V_per_m2": 0.0}, "Be": {"Vzz_1e21_V_per_m2": 0.0}, "Cr": {"Vzz_1e21_V_per_m2": -0.47, "asymmetry": 0.0, "isotope": "53Cr", "quadrupole_coupling_size_MHz": 1.7, "highest_NQR_line_MHz": 0.852}, "S1": {"Vzz_1e21_V_per_m2": 2.57, "asymmetry": 0.0, "Vzz_axis": "along ⟨111⟩ (towards a neighbouring Be)", "isotope": "33S", "quadrupole_coupling_size_MHz": 4.32, "highest_NQR_line_MHz": 2.16}, "S2": {"Vzz_1e21_V_per_m2": 1.1, "asymmetry": 0.0, "Vzz_axis": "along ⟨111⟩ (towards a neighbouring Cu)", "isotope": "33S", "quadrupole_coupling_size_MHz": 1.84, "highest_NQR_line_MHz": 0.92}}}, "structure": {"cell": {"a": 9.778}, "sites": [["Cu", "4a", 0, 0, 0], ["Be", "4c", 0.25, 0.25, 0.25], ["Cr", "16e", 0.6256, 0.6256, 0.6256], ["S", "16e", 0.378, 0.378, 0.378], ["S", "16e", 0.8677, 0.8677, 0.8677]], "relaxed_in": "r²SCAN", "starting_structure": "a guess, made by putting other elements into another crystal's structure, and relaxing or resizing it with learned potentials"}, "ground_state": {"method": "r²SCAN", "program": "dft", "energy_above_hull_meV_per_atom": 13, "magnetic_order": "ferromagnetic", "kind_of_order_is_decided_in_this_method": false}, "notes_on_the_results": {"notes": ["By Löwdin's projections, S1's p orbital along the axis of Vzz holds 1.49 electrons, and the two across it 1.58 each on average; S2's p orbital along the axis of Vzz holds 1.58 electrons, and the two across it 1.56 each on average. These counts move charge from anions to cations, so they compare only between sites with like neighbours, and to about 0.03 electron. In our tests an imbalance of under 0.2 electron followed the gradient poorly.", "At Cr, a coarser mesh of k-points may change the gradient by up to a quarter, or by 0.04 × 10²¹ V/m² where it is small.", "The remaining notes are on the crystal's structure and ground state.", "The magnetic order is undecided, since the lowest states are too close to rank with confidence.", "The ground state's Fermi level lies about 0.1 eV below a gap of about 0.8 eV, with 1 hole between them for every 14 atoms."]}, "run_times": {"this_property": ["r²SCAN single point with electric field gradients (14 atoms, 9×9×9 k-mesh, spin-polarised): 17 s on 16 vCPUs (AMD EPYC).", "r²SCAN single point with electric field gradients (14 atoms, 7×7×7 k-mesh, spin-polarised): 71 s on 4 vCPUs (Intel Xeon).", "r²SCAN single point (14 atoms, 432 k-points, spin-polarised): 2.0 min on 4 vCPUs (Intel Xeon).", "Together these used 17 vCPU-minutes."]}}